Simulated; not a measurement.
{"formula": "FeNb4S8", "space_group": "P6_3/mmc", "property": "vacancy", "of": {"defect": "S vacancy", "site": ["S", "4f", "1/3", "2/3", 0.1196], "charge": 0}, "method": {"name": "r²SCAN supercell, relaxed in a fixed cell", "program": "dft", "known_error": "In 25 pure metals the vacancy's energy was 0.3 eV from the measured one on average and up to 1.1 eV off; no alloy or metallic compound was checked, and of magnetic compounds only two oxides, whose O vacancies were 0.3 and 0.9 eV too high."}, "notes": ["It is in an antiferromagnetic supercell of 104 atoms that repeats every 13.4 Å.", "In the compound the chemical potential of S is at most its element's, and wherever it is lower, the vacancy costs less by as much.", "An element's sites are numbered in the order in which the structure lists them.", "The remaining notes are on the crystal's structure and ground state.", "Without a U, r²SCAN can turn an insulating sulfide or selenide with moments into a metal, as r²SCAN did GaV₄S₈ in our tests, though most such metals had no gap in HSE06 either.", "r²SCAN can give a metal moments that are too large, or that the real one lacks, and can choose the wrong order."], "caution": "The crystal's structure or ground state is in some doubt; see the notes after the results.", "values": {"formation_energy_with_its_atom_put_in_its_element_eV": 3.36, "the_same_with_no_atom_moved_eV": 3.45, "element_as": "orthorhombic S₈ (space group Fddd)", "change_of_net_moment_muB": 1.7}, "structure": {"cell": {"a": 6.707, "c": 12.121}, "sites": [["Fe", "2a", 0, 0, 0], ["Nb", "2b", 0, 0, 0.25], ["Nb", "6h", 0.4946, 0.9892, 0.25], ["S", "4f", "1/3", "2/3", 0.1196], ["S", "12k", 0.1676, 0.3352, 0.6221]], "relaxed_in": "r²SCAN", "starting_structure": "a calculated one from the Materials Project"}, "ground_state": {"method": "r²SCAN", "program": "dft", "energy_above_hull_meV_per_atom": 0, "magnetic_order": "antiferromagnetic"}, "notes_on_the_results": {"notes": ["Of the sites that DFT relaxed, the cheapest is S1.", "Relaxing moves the nearest atoms: 3 Nb by 0.05 Å outwards.", "A learned potential (PET-OMat) gave DFT its first guesses. It finds the crystal itself ready to distort, which may be its own error, so it didn't look for other minima, and one may be lower. Also relaxed: S2, 0.06 eV higher (its largest move is S's 0.10 Å); another S2, 0.07 eV higher (its largest move is S's 0.11 Å).", "The remaining notes are on the crystal's structure and ground state.", "Learned potentials relaxed some other structures of this formula and put them higher, and DFT didn't calculate them, so one may still be lower."]}, "run_times": {"this_property": ["The learned potential PET-OMat, relaxations of a supercell with a vacancy (103 atoms, 3 defect positions): 50 s on 16 vCPUs (AMD EPYC).", "r²SCAN relaxation in a fixed cell, 4 runs (2×2×2 k-mesh, spin-polarised): from 2.0 min (104 atoms, 4 steps) to 6.0 min (103 atoms, 5 steps) on 16 vCPUs (Intel Xeon), summing to 19 min.", "r²SCAN single point, 7 runs (spin-polarised): from 27 s (52 atoms, 16 k-points) to 34 min (103 atoms, 96 k-points) on 16 vCPUs (Intel Xeon), summing to 76 min.", "r²SCAN single point (103 atoms, 96 k-points, spin-polarised): 20 min on 32 vCPUs (Intel Xeon).", "Together these used 36 vCPU-hours.", "Its runs, timed or not, include those on the perfect crystal, but not any shared ones behind its element's energy."]}}